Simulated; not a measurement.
{"formula": "BeCdSi2P4", "space_group": "I-4", "property": "point defect", "of": {"defect": "interstitial H"}, "method": {"name": "r²SCAN supercell at one k-point, searched from several starting structures in PBEsol, corrected for its size, and set against HSE06's band edges", "program": "VASP 6.6.1, with our DFT code for the band edges and the permittivity, and pydefect 0.10.1 for the correction", "known_error": "Hydrogen's levels were 0.07 eV from measured ones on average in eight semiconductors; formation energies were 0.5 eV off for Schottky and Frenkel pairs, nearly all in halides, and a like calculation of neutral oxygen vacancies was 0.8 eV off."}, "notes": ["Charges from +1 to −1 were calculated, in a supercell of 48 atoms whose images lie 10.0 Å apart. There, at one mean-value k-point, away from Γ, VASP relaxed ten defect structures with PBEsol, and then, with r²SCAN, the best at each charge that the defect held. A relaxation stops, often at its first step in the second functional, once it is predicted to gain under 4 meV more in the first or 8 meV in the second, and that gain is counted. One that runs out of steps may have up to 50 meV left. The size correction (after Kumagai and Oba) uses a static permittivity of 11.1 to 11.3 by axis.", "H₂ is taken as no richer than at 1000 K and 1 bar, and all else is at 0 K.", "Only its likeliest places were calculated, so a lower one may have been missed. Only the nearest neighbours are listed, so longer bonds may be left out.", "The remaining notes are on the crystal's structure and ground state.", "The gap in r²SCAN is typically 20 to 30% too narrow, by our tests."], "values": {"host_band_gap_eV": 2.06, "stable_charges": [1, -1], "transition_levels": [{"charges": "+1/-1", "above_valence_band_eV": 1.39, "below_conduction_band_eV": 0.66}], "formation_energy_with_fermi_level_at_valence_band_top_eV": {"+1": 0.6, "-1": 3.38}, "formation_energy_with_fermi_level_in_mid_gap_eV": 1.63, "growth_for_these_energies": {"favours_the_defect": "most", "chemical_potentials_from_elements_at_0_K_eV": {"H": -0.71}, "in_equilibrium_with": ["H₂ gas at 1000 K and 1 bar"]}}, "structure": {"cell": {"a": 5.376, "c": 10.466}, "sites": [["Be", "2a", 0, 0, 0], ["Cd", "2c", 0, 0.5, 0.25], ["Si", "2b", 0, 0, 0.5], ["Si", "2d", 0, 0.5, 0.75], ["P", "8g", 0.2257, 0.2668, 0.8856]], "relaxed_in": "r²SCAN", "starting_structure": "a calculated one from the Open Quantum Materials Database"}, "ground_state": {"method": "r²SCAN", "program": "our DFT code", "energy_above_hull_meV_per_atom": 48, "magnetic_order": "none"}, "notes_on_the_results": {"notes": ["Aligned by the mean electrostatic potential, HSE06's valence-band top lies 0.32 eV below r²SCAN's, and its conduction-band bottom 0.10 eV above r²SCAN's, whose gap is 1.64 eV with the supercell's settings. Unless it is said below, a deep level stays put while those edges move, so its depth changes by that edge's shift.", "The level (+1/−1) takes more than one electron at once (negative U), and there the charge 0 lies 0.45 eV higher with its electron self-trapped (and its self-interaction taken out).", "At a charge of +1, it has 1 P at 1.40 Å. At a charge of −1, it has 1 Si at 1.55 Å.", "The following capture's numbers are only for information, and aren't settled, since one of its two states is never stable. At a charge of 0 the defect can capture a hole from the valence-band top, which frees 1.84 eV. The atoms then move, by 1.4 amu^½ Å in mass-weighted distance, and give 0.55 eV to phonons, so the emission peaks at 1.29 eV. Of that relaxation, 0.02 eV is the correction for the cell's size, mostly for the ions' polarisation beyond it. The motion and its forces are only those within the cell. By the forces that set off that motion, the phonons' mean energy is 158 meV, and so the Huang–Rhys factor is 3.5. That makes the band 0.69 eV wide at half its height in the cold, and 0.70 eV at 300 K. The two states' parabolas cross 0.76 eV up, which is the classical barrier to capture without light. Any error in HSE06's gap passes into these energies. This capture is at the level (+1/0), 1.84 eV above the valence-band top and 0.22 eV below the conduction-band bottom. That isn't among the levels above, since the state at a charge of 0 misses being stable by 0.45 eV where it comes nearest. In that state the electron traps itself. 30% of its orbital is on one P, with 20% on one Be and 12% on one H nearby. The P's bond to H, of 1.40 Å, lengthens by 0.25 Å, its 2 bonds to Si, of 2.27 Å, shorten by 0.04 Å, and its bond to Cd, of 2.52 Å, shortens by 0.03 Å.", "With the Fermi level at the valence-band top, the formation energy is 2.44 eV at a charge of 0. By these runs that charge is never stable."]}, "run_times": {"this_property": ["Our DFT code, r²SCAN single point (8 atoms, 75 k-points): 6 s on 4 vCPUs (Intel Xeon Platinum 8488C).", "Our DFT code, HSE06 single point with band energies (8 atoms, 75 k-points, bands at 3 k-points): 46 s on 16 vCPUs (AMD EPYC).", "Our DFT code, r²SCAN single point with band energies (8 atoms, 128 k-points, bands at 4 k-points): 6 s on 4 vCPUs (AMD EPYC).", "Our DFT code, r²SCAN DFPT Γ-point phonons, permittivity and Born charges with their ground state (8 atoms, 5×5×5 k-mesh, further k-points of its own for the field's response): 25 s on 16 vCPUs (AMD EPYC).", "pydefect, finite-size charge corrections, 14 runs: 2 to 3 s each on 4 vCPUs (AMD EPYC), summing to 38 s.", "Its runs, timed or not, include those on the perfect crystal, and any on an element, but not those behind its hull of competing phases."]}}